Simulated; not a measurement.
{"formula": "Ru2Si3", "space_group": "Pbcn", "property": "relaxed structure and ground state", "method": {"name": "rev-vdW-DF2", "program": "VASP 6.6.1", "in_general": "The crystal is relaxed with density functional theory in VASP, a plane-wave PAW code, using rev-vdW-DF2, a nonlocal van der Waals functional, with spin. DFT starts from a learned potential's guess (PET-MAD or PET-OMat) where that lies near the starting structure, and from the starting structure too where the guess goes far. A few collinear magnetic orders are tried wherever a moment survives, and the relaxation keeps the starting symmetry unless such an order lowers it. All this is at 0 K, for perfectly ordered crystals, without zero-point energy, spin–orbit coupling or a Hubbard U. VASP gives the energies, forces and stresses, and our own optimiser moves the atoms and the cell, with the stress corrected for the finite cutoff."}, "values": {"volume_Å3_per_atom": 13.87, "density_g_per_cm3": 6.86, "formation_energy_eV_per_atom": -0.594, "band_gap_eV": 0.54, "least_direct_gap_eV": 0.54, "magnetic_order": "none"}, "structure": {"cell": {"a": 11.109, "b": 8.987, "c": 5.559}, "sites": [["Ru", "4c", 0, 0.0405, 0.25], ["Ru", "4c", 0, 0.5751, 0.25], ["Ru", "8d", 0.2458, 0.1873, 0.237], ["Si", "8d", 0.0735, 0.2078, 0.9455], ["Si", "8d", 0.1308, 0.3937, 0.3959], ["Si", "8d", 0.1799, 0.0635, 0.5878]], "relaxed_in": "rev-vdW-DF2", "starting_structure": "a calculated one from the Materials Project", "before_relaxation": {"space_group": "Pbcn", "cell": {"a": 11.091, "b": 8.951, "c": 5.543}, "sites": [["Ru", "4c", 0, 0.0399, 0.25], ["Ru", "4c", 0, 0.5762, 0.25], ["Ru", "8d", 0.2456, 0.1878, 0.2369], ["Si", "8d", 0.0741, 0.2056, 0.9418], ["Si", "8d", 0.1321, 0.3962, 0.3963], ["Si", "8d", 0.1797, 0.0628, 0.5868]]}}, "notes_on_the_results": {"notes": ["Relaxed Ru₂Si₃: space group Pbcn, 40 atoms in the primitive cell, 13.87 Å³ per atom, 6.86 g/cm³", "Neighbours: Ru1 has 8 Si at 2.38 to 2.75 Å and 4 Ru (2 at 2.87 and 2 at 3.03 Å). Ru2 has 6 Si (2 at 2.33, 2 at 2.38 and 2 at 2.46 Å) and 4 Ru (2 at 3.00 and 2 at 3.09 Å). Ru3 has 7 Si at 2.36 to 2.53 Å and 4 Ru (3 at 3.00 and 1 at 3.03 Å). Si1 has 5 Ru at 2.38 to 2.61 Å and 3 Si (1 at 2.65, 1 at 2.72 and 1 at 2.82 Å). Si2 has 4 Ru at 2.33 to 2.46 Å and 2 Si at 2.74 and 2.81 Å. Si3 has 5 Ru at 2.36 to 2.75 Å and 4 Si at 2.65 to 2.82 Å.", "Formation energy: −0.594 eV per atom, from hcp Ru (space group P6_3/mmc) and Si (space group Fd-3m).", "Magnetism: no moments survive from a start with parallel spins.", "Band gap (rev-vdW-DF2): 0.54 eV, direct, at Γ."]}, "run_times": {"this_calculation": ["The learned potential PET-MAD, first guess at the structure, which DFT may not use (40 atoms): 13 s on 4 vCPUs (AMD EPYC).", "VASP, rev-vdW-DF2 single point, 3 runs (40 atoms): from 3.7 min (8 k-points, spin-polarised, light settings) to 7.3 min (64 k-points) on 32 vCPUs (AMD EPYC), summing to 17 min.", "The learned potential PET-OMat, finite-difference Hessian to precondition DFT's relaxation (40 atoms): 17 s on 4 vCPUs (AMD EPYC).", "VASP, rev-vdW-DF2 relaxation (40 atoms, 24 k-points, 4 steps): 11 min on 32 vCPUs (AMD EPYC).", "VASP, rev-vdW-DF2 single point with band energies (40 atoms, 54 k-points, bands at 73 k-points): 17 min on 32 vCPUs (AMD EPYC).", "Together these used 24 vCPU-hours."]}}